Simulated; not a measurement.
{"formula": "EuInBr3", "space_group": "Cmcm", "property": "magnetic ground state among collinear orders", "method": {"name": "r²SCAN+rVV10", "program": "dft", "known_error": "On compounds whose moments are Eu's in our tests, it told rightly whether a magnet has a net moment or is an antiferromagnet in 40 of 65, gave a net moment to 25 of the 51 antiferromagnets, and gave moments to all 6 that have no magnetic order. Its competing phases and elements may have used any of our builds. Put on one zero, their energies agreed within 0.13 meV per atom in nine of ten, but about one magnetic run in fifty ended in another state."}, "notes": ["The moments are spins alone, and a site's is that within a sphere whose radius is about 0.4 of its atom's shortest bond.", "r²SCAN can make the volume of a compound of divalent Eu 5% too small.", "r²SCAN puts europium's filled 4f states too high, so the real gap may be much wider than r²SCAN's."], "caution": "Some of these results are doubtful; see the notes after them.", "structure": {"cell": {"a": 4.406, "b": 13.884, "c": 11.041}, "sites": [["Eu", "4a", 0, 0, 0], ["In", "4c", 0, 0.2526, 0.25], ["Br", "4c", 0, 0.9198, 0.25], ["Br", "8f", 0, 0.3589, 0.5532]], "relaxed_in": "r²SCAN+rVV10", "starting_structure": "a calculated one from the Alexandria database"}, "values": {"magnetic_order": "ferromagnetic", "kind_of_order_is_decided_in_this_method": false, "net_moment_μB_per_formula_unit": 7.0, "magnetisation_T": 0.48, "site_moments_μB": {"Eu": 6.88}, "list_of_orders": [{"order": "parallel spins", "energy_meV_per_magnetic_atom": 0}, {"order": "spins opposed in none of the Eu–Eu pairs at 4.41 Å, none at 5.52 Å and all at 7.28 Å", "energy_meV_per_magnetic_atom": 0.2}, {"order": "spins opposed in none of the Eu–Eu pairs at 4.41 Å, half at 5.52 Å and none at 7.28 Å", "energy_meV_per_magnetic_atom": 0.5}, {"order": "spins opposed in none of the Eu–Eu pairs at 4.41 Å, half at 5.52 Å and all at 7.28 Å", "energy_meV_per_magnetic_atom": 0.6}, {"order": "spins opposed in all of the Eu–Eu pairs at 4.41 Å, none at 5.52 Å and half at 7.28 Å", "energy_meV_per_magnetic_atom": 3.3}]}, "ground_state": {"method": "r²SCAN+rVV10", "program": "dft", "energy_above_hull_meV_per_atom": 42}, "notes_on_the_results": {"notes": ["By their coarse meshes of k-points, the list's energies can be several meV off.", "The magnetic order is undecided, since the lowest states are too close to rank with confidence. One of them has opposed spins and no net moment, and the values are for another.", "This is the lowest state found from nine collinear starts. The list's distances and energies, per Eu, are from rougher runs with fewer k-points, on the structure relaxed from parallel spins. With the full k-points, and relaxed only where that promised a gain, the best other state lies 0.2 meV per Eu higher. The gap depends on the order: in r²SCAN+rVV10 and on the same k-points, another state, with opposed spins and no net moment, has a gap that is 0.08 eV wider. The list leaves out further states, from +1.0 up."]}}